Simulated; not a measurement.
{"formula": "K4CaU3S12", "space_group": "Im-3m", "property": "Bader charges", "method": {"name": "r²SCAN+rVV10, with Bader's analysis of the density", "program": "our DFT code", "known_error": "In our tests on over 100 crystals, our DFT code's and VASP's mean charges of an element differed by 0.01 e in the median, and by about 0.3 e at most, in perchlorates, where our DFT code's match a calculation with all the electrons."}, "notes": ["A Bader charge is not an oxidation state: in a salt it's usually smaller, and in an alloy it also counts how the atoms share the space.", "Our own script averages the atoms' charges, and gives any maximum of the density on a bond between two like atoms of a non-metal or metalloid to those atoms.", "The values leave out spin–orbit coupling.", "The remaining notes are on the crystal's structure and ground state.", "The ground state's two gaps alone don't show whether spin–orbit coupling has inverted the bands.", "With spin–orbit coupling a gap in r²SCAN+rVV10 is usually too narrow, unless the bands are inverted, so it needn't be nearer the real one than the gap without."], "caution": "The crystal's structure or ground state is in some doubt; see the notes after the results.", "values": {"mean_charges_e": {"K": 0.87, "Ca": 1.5, "U": 2.17, "S": -0.96}, "mean_basin_volumes_Å3": {"K": 23.0, "Ca": 12.7, "U": 17.2, "S": 32.7}}, "structure": {"cell": {"a": 10.315}, "sites": [["K", "8c", 0.25, 0.25, 0.25], ["Ca", "2a", 0, 0, 0], ["U", "6b", 0, 0.5, 0.5], ["S", "12d", 0.25, 0, 0.5], ["S", "12e", 0.2639, 0, 0]], "relaxed_in": "r²SCAN+rVV10", "starting_structure": "a calculated one from the Alexandria database"}, "ground_state": {"method": "r²SCAN+rVV10", "program": "our DFT code", "energy_above_hull_meV_per_atom": 94, "magnetic_order": "none"}, "notes_on_the_results": {"notes": ["The remaining notes are on the crystal's structure and ground state.", "At its size, the gap in r²SCAN+rVV10 is typically 20 to 40% too narrow, by our tests, and can be under half the real one."]}, "run_times": {"this_property": ["Our DFT code, r²SCAN+rVV10 single point with Bader charges (20 atoms, 5×5×5 k-mesh): 1.9 min on 4 vCPUs (Intel Xeon)."]}}